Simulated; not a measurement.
{"formula": "CuSe2O5", "space_group": "C2/c", "property": "surface energy and band edges", "of": {"face": "(1 0 0)", "termination": "Se, with 2 O at 0.17 Å beneath it as cut"}, "method": {"name": "r²SCAN+rVV10 on a slab, with HSE06 for the band edges that are marked so", "program": "dft", "known_error": "Magnets with a gap are untested, and on ten faces of other crystals ionisation energies were on average 0.8 eV too low in r²SCAN and 0.4 eV off in HSE06, and up to 1.7 and 1.1 too low."}, "notes": ["The slab was started in the crystal's magnetic order, and no other was tried at the face.", "Layers, chains or molecules can stay where the learned potential left them, with forces under the limit, so the outer atoms' moves are unsure.", "The moments are sizes, for each element's outermost atoms, however deep those lie. Each is within a sphere whose radius is about 0.4 of its atom's shortest bond, so a change in that bond at the face changes the value by that alone.", "The cut breaks no bond between nearest neighbours.", "The slab's atoms weren't shaken in DFT, so any distortion that orders the orbitals at the face may have been missed. In our tests with a U on six faces whose ions have a choice of orbitals, shaking lowered two surface energies, by 12 and 23%.", "The slab is bare and stoichiometric. A learned potential (PET-OMat) chose its cut and starting positions, from which r²SCAN+rVV10 relaxed it, with its middle held. A reconstruction may have been missed.", "The remaining notes are on the crystal's structure and ground state.", "Without a U, the gap in r²SCAN+rVV10 of a compound with moments on an open d shell can be several times too narrow.", "r²SCAN+rVV10 can choose the wrong magnetic order, or give one to a crystal that really has none."], "structure": {"cell": {"a": 12.251, "b": 4.916, "c": 7.763, "beta": 112.13}, "sites": [["Cu", "4a", 0, 0, 0], ["Se", "8f", 0.1417, 0.4395, 0.3323], ["O", "4e", 0, 0.6198, 0.25], ["O", "8f", 0.1261, 0.2307, 0.1549], ["O", "8f", 0.1268, 0.2298, 0.4937]], "relaxed_in": "r²SCAN+rVV10", "starting_structure": "a measured one from the Crystallography Open Database", "slab": {"atoms": 64, "thickness_A": 22.7, "surface_cell": {"a": 4.92, "b": 7.76, "gamma": 90.0}}}, "values": {"surface_energy_J_per_m2": 0.24, "ionisation_energy_eV": 5.88, "electron_affinity_eV": 4.34, "ionisation_energy_hse06_eV": 6.91, "electron_affinity_hse06_eV": 3.23, "gap_at_face_eV": 1.54, "tensile_surface_stress_averaged_over_directions_N_per_m": -0.1, "outer_atoms_move_out_from_slab_middle_A": {"Se": -0.01}, "moment_within_spheres_of_topmost_atoms_μB": {"Cu": 0.64}, "their_moment_within_spheres_in_the_crystal_μB": {"Cu": 0.64}}, "ground_state": {"method": "r²SCAN+rVV10", "program": "dft", "energy_above_hull_meV_per_atom": 0, "magnetic_order": "antiferromagnetic"}, "run_times": {"this_property": ["The learned potential PET-OMat, first guess at the structure, which DFT may not use (32 atoms): 10 s on 4 vCPUs (AMD EPYC).", "The learned potential PET-OMat, screening and relaxations of candidate slabs, 5 runs: from 7 s (at most 96 atoms) to 9.9 min (at most 96 atoms, 8 faces) on 16 vCPUs, summing to 24 min.", "r²SCAN+rVV10 relaxation in a fixed cell, 6 runs (spin-polarised, cell with vacuum): from 44 s (32 atoms, 12 k-points, 5 steps) to 4.4 min (192 atoms, 3 k-points, 4 steps) on 16 vCPUs (AMD EPYC), summing to 17 min.", "r²SCAN+rVV10 single point, 12 runs (spin-polarised): from 17 s (32 atoms, 45 k-points) to 5.1 min (192 atoms, 6 k-points, cell with vacuum) on 16 vCPUs (AMD EPYC), summing to 20 min.", "r²SCAN+rVV10 single point with band energies, 4 runs (spin-polarised): from 11 s (32 atoms, 18 k-points, bands at 1 k-point) to 8.5 min (160 atoms, 6 k-points, bands at 17 k-points, cell with vacuum) on 16 vCPUs (AMD EPYC), summing to 20 min.", "HSE06 single point with band energies (32 atoms, 18 k-points, bands at 4 k-points, spin-polarised): 2.1 min on 16 vCPUs (AMD EPYC).", "HSE06 single point (32 atoms, 6 k-points, spin-polarised, cell with vacuum): 21 min on 16 vCPUs (AMD EPYC).", "HSE06 single point (96 atoms, 2 k-points, spin-polarised, cell with vacuum): 67 min on 32 vCPUs (AMD EPYC).", "HSE06 single point, out of memory (128 atoms, 2 k-points, spin-polarised, cell with vacuum): 21 s on 16 vCPUs (AMD EPYC).", "Together these used 63 vCPU-hours.", "These runs were for 3 cuts of its faces together."]}}